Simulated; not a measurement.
{"formula": "BaCaZnSn", "space_group": "F-43m", "property": "spin–orbit splittings at the band edges", "method": {"name": "r²SCAN with spin–orbit coupling", "program": "dft", "known_error": "In our tests on 11 semiconductors with no atom heavier than tellurium, r²SCAN's split-off energies were typically 5% under the measured ones (in Carrier and Wei, arXiv:cond-mat/0403409), while its gaps are usually too narrow, and its spin splittings have had only one test against measurement (Sakano et al., arXiv:1205.3005)."}, "notes": ["The bands, and so the gap, were made self-consistent with spin–orbit coupling, with no atom moved.", "Coordinates of k are in the reciprocal axes of the conventional cell."], "caution": "The crystal's structure or ground state is in some doubt; see the notes after the results.", "structure": {"cell": {"a": 7.991}, "sites": [["Ba", "4a", 0, 0, 0], ["Ca", "4b", 0.5, 0.5, 0.5], ["Zn", "4c", 0.25, 0.25, 0.25], ["Sn", "4d", 0.75, 0.75, 0.75]], "relaxed_in": "r²SCAN", "starting_structure": "a calculated one from the Alexandria database"}, "values": {"r²SCAN_gap_without_the_coupling_eV": 0.16, "r²SCAN_gap_with_the_coupling_eV": 0.16, "valence_top_at": "near k = (0.35, 0.35, 0.31)", "conduction_bottom_at": "near k = (0.36, 0, 0)", "valence_spin_splitting_meV": 17, "conduction_spin_splitting_meV": 0}, "ground_state": {"method": "r²SCAN", "program": "dft", "energy_above_hull_meV_per_atom": 158, "magnetic_order": "none"}, "notes_on_the_results": {"notes": ["Without the coupling, neither edge is a threefold level that lies clear of the other bands, so no split-off energy is given.", "Spins at the valence edge: the band's two branches lie 17 meV apart. The edge is a valley away from the k-points at which time reversal makes them meet, so it has no linear coefficient. Of such points the band comes nearest to the edge at L, 81 meV lower, near which its branches part by 2αk, with α of 0.85 eV Å across [1 1 1] and next to nothing along it.", "Spins at the conduction edge: the band's two branches lie within 1 meV of each other. The edge is a valley away from the k-points at which time reversal makes them meet, so it has no linear coefficient. Of such points the band comes nearest to the edge at L, 217 meV higher, near which its branches part by 2αk, with α of 0.09 eV Å across [1 1 1] and next to nothing along it.", "The remaining notes are on the crystal's structure and ground state.", "In r²SCAN, a gap as narrow as this crystal's is often half the real one, or less."]}, "run_times": {"this_property": ["r²SCAN+SOC single point with band energies (4 atoms, 5×5×5 k-mesh, with a search for the band edges over many further k-points): 9 s on 16 vCPUs (AMD EPYC)."]}}